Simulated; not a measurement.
{"formula": "Nb2MoSn", "space_group": "P4_2/mmc", "property": "phonon-limited electrical resistivity", "method": {"name": "Harmonic phonons and their coupling to the electrons by linear response in r²SCAN, without spin–orbit coupling, and then the Boltzmann equation, whose result our own script scales to the converged plasma energy", "program": "dft", "known_error": "In our tests it gave 0.35 to 1.6 times the measured resistivities of 37 compounds, and typically 0.85 times."}, "notes": ["The mesh of phonons stands for a supercell 16 Å wide. The electrons' smearing of 0.4 eV, with which the phonons were calculated, can hide a weak charge-density wave. For the sums over the Fermi surface, the phonons and their coupling were interpolated onto a much denser mesh.", "The resistivity that is given without an axis is the inverse of the conductivity's mean over directions, the mean free path is a mean too, and the plasma energy a root mean square.", "In our tests on 20 superconductors, λ in r²SCAN was typically 1.5 times the value inferred from experiment."], "caution": "Some of these results are doubtful; see the notes after them.", "values": {"resistivity_300K_microohm_cm": 100, "resistivity_by_axis_300K_microohm_cm": {"a": 110, "c": 87}, "resistivity_rise_300K_percent_per_K": 0.37, "resistivity_77K_microohm_cm": 14, "resistivity_of_8nm_wire_along_best_of_three_axes_300K_microohm_cm": 120, "current_weighted_mean_free_path_300K_nm": 3.5, "drude_lifetime_300K_fs": 8.8, "electronic_thermal_conductivity_by_wiedemann_franz_300K_W_per_m_K": 7.1, "plasma_energy_eV": 2.3, "plasma_energy_by_axis_eV": {"a": 2.3, "c": 2.4}, "root_mean_square_fermi_speed_1e6_m_per_s": 0.28, "states_of_both_spins_at_fermi_level_per_eV_per_atom": 0.48, "electron_phonon_coupling_lambda": 0.61, "transport_electron_phonon_coupling": 0.61, "phonon_energy_below_which_half_of_the_transport_coupling_lies_meV": 21, "phonon_energy_below_which_half_of_the_resistivity_at_77K_lies_meV": 19}, "structure": {"cell": {"a": 5.218, "c": 5.24}, "sites": [["Nb", "4j", 0.2504, 0, 0], ["Mo", "2f", 0.5, 0.5, 0.25], ["Sn", "2c", 0, 0.5, 0]], "relaxed_in": "r²SCAN", "starting_structure": "a guess, made by putting other elements into another crystal's structure, and relaxing or resizing it with learned potentials"}, "ground_state": {"method": "r²SCAN", "program": "dft", "energy_above_hull_meV_per_atom": 0, "magnetic_order": "none"}, "notes_on_the_results": {"notes": ["In μΩ cm, the resistivity is 1207 times the transport coupling, λ_tr, over the square of the plasma energy in eV, times 0.95 for how fully 300 K excites the phonons, and times 0.79 for the rest: the current favours the states that scatter least, and the bands change within kT of the Fermi level. The rise with temperature and the value at 77 K are by Ziman's formula, which at 77 K lay 10 to 80% above the full Boltzmann equation in our tests.", "The wire is a square one along c, the best of three directions at right angles, whose walls scatter every electron diffusely. Wires in other directions may differ: in our two tests on cubic metals, they gave up to 7% more in NiAl, and about twice as much in ReO₃.", "The mean free path isn't scaled to the converged plasma energy, and its convergence with the mesh for the Fermi surface wasn't checked. With an eighth of the points on the mesh for the Fermi surface, the resistivity comes out 3% lower, and changes by up to 3% along single directions, and the wire's differs by 2%. The full mesh's density of states is within 3% of the converged one. The phonons' own mesh wasn't refined. The phonons were calculated directly at none of the wavevectors that would double the primitive cell, so an instability there could be missed."]}, "run_times": {"this_property": ["r²SCAN single point, 2 runs (8 atoms): 7 s (54 k-points) and 18 s (588 k-points) on 4 vCPUs (Intel Xeon).", "r²SCAN relaxation (8 atoms, 250 k-points, 2 steps): 14 s on 4 vCPUs (Intel Xeon).", "r²SCAN DFPT electron–phonon coupling with its ground state, Boltzmann resistivity and Eliashberg equations (8 atoms, 6×6×6 k-mesh, 3×3×3 q-mesh, 16×16×16 fine k- and q-mesh): 12 min on 60 vCPUs (Intel Xeon).", "Together these used 12 vCPU-hours."]}}